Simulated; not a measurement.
{"formula": "Y3IrAl3SnSi", "space_group": "P-6", "property": "Mössbauer parameters", "of": {"nucleus": "193Ir"}, "method": {"name": "r²SCAN", "program": "dft", "known_error": "These runs use's own PAW data, which differ from the ground state's."}, "notes": ["Spin–orbit coupling is left out, which can move the gradients at and beside Ir and Sn. In our tests it moved some heavy elements' by next to nothing, and Bi's in Bi₂Se₃ by over half."], "structure": {"cell": {"a": 7.063, "c": 4.273}, "sites": [["Y", "3j", 0.4144, 0.0117, 0], ["Ir", "1a", 0, 0, 0], ["Al", "3k", 0.2289, 0.2194, 0.5], ["Sn", "1d", "1/3", "2/3", 0.5], ["Si", "1f", "2/3", "1/3", 0.5]], "relaxed_in": "r²SCAN", "starting_structure": "a calculated one from the Open Quantum Materials Database"}, "values": {"sites": {"Ir": {"isomer_shift_mm_per_s": 0.71, "quadrupole_splitting_mm_per_s": 0.14, "Vzz_1e21_V_per_m2": 0.92, "asymmetry": 0, "Vzz_axis": "along c"}}}, "ground_state": {"method": "r²SCAN", "program": "dft", "energy_above_hull_meV_per_atom": 35, "magnetic_order": "none"}, "notes_on_the_results": {"notes": ["The parameters are for atoms at rest. Velocities are for the γ ray of 73 keV. The splitting has the sign of eQVzz, for the ground level's tabulated quadrupole moment Q of +751 mb (Stone, IAEA, INDC(NDS)-0833, 2021).", "At Ir, a coarser mesh of k-points changes the quadrupole splitting by 0.02 mm/s.", "By Löwdin's projections in the DFT code, Ir's d orbitals hold 8.09 electrons, and dxy + dx²−y² − (dxz + dyz)/2 − dz² is +0.15, with z along the axis of Vzz. These counts move charge from anions to cations, so they compare only between sites with like neighbours, and to about 0.03 electron. A positive imbalance makes Vzz more positive, but uneven p orbitals, which aren't counted, often outweigh it.", "The isomer shift is against Ir metal, from the density at the nucleus by a straight line that is fitted to the measured shifts of 7 sites. So few sites make the known error itself unsure, and five of them are complex ions, which we calculated in salts of our own choice."]}, "run_times": {"this_property": ["r²SCAN single point with electric field gradients (9 atoms, 2,736 k-points): 2.0 min on 4 vCPUs (Intel Xeon).", "r²SCAN single point with electric field gradients on a coarser k-mesh as a check (9 atoms, 1,215 k-points): 60 s on 4 vCPUs (Intel Xeon).", "r²SCAN single point (9 atoms, 588 k-points): 23 s on 4 vCPUs (AMD EPYC).", "Together these used 14 vCPU-minutes."]}}